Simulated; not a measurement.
{"film": "amorphous In–Ga–Zn oxide (In:Ga:Zn = 10:1:1)", "defect": "one H in an oxygen vacancy", "series": "Single H atoms in oxygen vacancies in amorphous In–Ga–Zn oxide (In:Ga:Zn = 10:1:1), from site to site", "method": "Plane-wave PAW DFT in our DFT code, at the one k-point (¼, ¼, ¼) and at the film's own fixed lattice. r²SCAN found the structures, with the middle of a smooth cutoff at 330 eV in the searches and then at 540 eV. HSE06, DD-PBE0 and HISS are single points at those structures, at 510 eV. DD-PBE0 has 1/ε∞ = 0.25 of exact exchange, by the film's calculated ε∞, and HISS is a double range-separated hybrid. An even number of electrons was relaxed without spin, and then tested for a lower magnetic state in r²SCAN, but in the hybrids only at saddles with a narrow gap. \"HSE06, relaxed\" is no single point, but has each structure converged again in HSE06. At each charge DFT relaxed starting structures about the site, and for a full shell that stayed there a learned potential proposed more. The lowest form at the site was taken, which needn't be the lowest in the cell. Where hops were searched, it then settled, step by step, into any lower minimum that it reaches with its electrons kept, either over less than 0.2 eV or, if that minimum is no hop away, by a way no higher than its lowest hop. Values are for the settled form unless they say otherwise. Only forms with the H on metal were searched, and a hydroxyl beside trapped electrons may lie lower. Further electrons count as the defect's if a metal within 4.2 Å of the H has a good share of them, so their trap may be a new bond beside it. Some starts at −1 moved metals or an O by 1 to 3 Å to make room for one, and how fast such a form arises is unknown. The learned potential followed up only the first round of those starts, and only where that gave a new or lower form. A formation energy has the Fermi level at the conduction edge, counts O from ½O₂ and H from ½H₂ at rest, and has Kumagai and Oba's correction for a charge's images. A level (q/q′) is the Fermi level at which those charges tie. Levels are counted from the same method's conduction edge in the perfect cell, with its atoms at rest, so a negative one is in the gap and a positive one in the band. That edge is at Γ, from a 2×2×2 mesh. Electrons that spread over more than a quarter of the atoms are the band's, and give no value. Atoms' shares and charges, lengths and harmonic wavenumbers are r²SCAN's. A free energy adds the ideal gas and three modes for each atom that comes or goes, and no other change in the film's vibrations or edges. To see whether the glass itself had relaxed, each full shell's form was undone, with any missing O put back in the best of up to 25 holes. A form one hop away wasn't, and may include such a gain. It's the end of one of the lowest few hops, and others may end lower. In, Ga and Zn count as bonded to O within 2.65, 2.35 and 2.5 Å, and to H within 2.45, 2.2 and 2.25. A bond to O is broken or made if it passes that by 0.15 Å on both sides. Coordinates are in Å from the O, the vacant site, the H or the middle of two H.", "film's_making": "The film is modelled by 7 cubic, periodic and stoichiometric cells of 177 atoms, with no surface and no hydrogen of their own. A learned potential cooled each from a melt, at 30 K/ps from 1,900 to 700 K, at no pressure. Most compositions were cooled more slowly, but those like this one then tend to crystallise. 1 more of this film's cells was dropped for beginning to crystallise. r²SCAN relaxed the cells to zero pressure, though a cube keeps a shear stress of about 1 GPa, and aged them: it put a vacancy (neutral, and +2) or a proton at each O, or a hydride beside each metal atom, relaxed, undid that and relaxed again, and kept any form that was over 0.04 eV lower with no O–O or metal–metal bond. A wider search can still find lower ones. A sputtered or ALD film isn't made so, and its structure may differ.", "known_errors": "At 34 sites r²SCAN's search was repeated with twice the effort and another seed. Of their 60 forms, 49 kept their energy within 0.05 eV. Seven came out lower, by up to 0.4 eV (about 30% of r²SCAN's gap), and four higher, by up to 0.75. Forms in five compositions were relaxed again in cells eight times as large, in r²SCAN at the lower cutoff and with no new search. Some bare vacancies then gave their electrons to the band, and fell by 0.4 to 1.5 eV (30% of r²SCAN's gap or more), so the small cell can hold forms that a film wouldn't. They were all three neutral ones whose filled level lay within 0.3 eV of the conduction edge, three of 13 from there to 0.7, and seven of nine at +1 within 0.6, but none of 13 deeper forms. With electrons kept at the defect, 39 levels moved by 0.05 eV (root mean square; 4% of that gap), and 81 formation energies by 0.06, but 20 others, in which more than five atoms move over 0.5 Å, by 0.18 (15%). At the same structures, 16 r²SCAN levels differed in VASP by 0.04 eV, and 40 formation energies by 0.07 (root mean squares; 3 and 5% of the gap). From each method's conduction edge, 29 levels lay on average 0.57 eV higher in r²SCAN than in the RPA with G₀W₀'s edge, and 0.40 higher in HSE06 (19 and 14% of G₀W₀'s gap). DD-PBE0's and HISS's differed from the RPA's by 2 and 5% of it (root mean squares), though their gaps are 17% wider. Those tests were made before starts that rearrange the film were added at −1. With about twice the starts, that form's energy then stayed within 0.05 eV at 11 of 16 sites, fell at two, by up to 0.7 eV (about half of r²SCAN's gap), and rose at three, by up to 0.5. In cells eight times as large, 20 forms with two electrons trapped beside one H were relaxed again too. Five of the nine whose filled level lay over r²SCAN's conduction edge or within 0.3 eV of it gave them to the band, but none of 11 deeper ones. With their electrons kept, their levels moved by 0.05 eV (root mean square; 3% of r²SCAN's gap). ", "lab_check": "We found no measured thermodynamic level or formation energy of this defect in an amorphous film, so those and their trends with composition are unchecked. In crystalline ZnO, r²SCAN makes H on an O site a shallow donor, as is observed. Five of hydrogen's harmonic wavenumbers in crystalline ZnO and In₂O₃ were 5.3% from measured ones in r²SCAN (root mean square, with the stretches' anharmonicity taken out), which just misses our bar of 5%. This defect's two were 8% low and 5% high. HSE06's gap of amorphous InGaZnO₄ is 21% under measured ones, and DD-PBE0's and HISS's are 8 to 9% over.", "cell": {"atoms": "In60 Ga6 Zn6 O105", "side_Å": 13.31, "film's_density_g/cm³": 6.57}, "site": "cell 6, site 122 (Ga2Zn), an O that was chosen at random, apart from its cell's others", "that_O_in_the_perfect_film": {"its_metals_(and_how_many_O_each_has)": "Ga at 1.86 Å (4 O), Ga at 1.87 Å (4 O), Zn at 1.97 Å (4 O)", "Bader_charge_e": -1.31, "electron's_potential_energy_over_the_mean_at_O_eV": -0.31, "atoms_within_3.5_Å_xyz": "O 0.00 0.00 0.00; Ga 0.79 -1.08 -1.29; Ga 1.03 0.23 1.55; Zn -1.81 -0.38 0.67; O 0.46 -2.76 -0.59; O 0.64 -1.36 2.44; O 2.53 -0.38 -1.44; O 0.43 1.75 2.32; O -2.64 1.34 0.49; O 0.06 -0.82 -2.93; Ga -1.05 0.73 -2.93; O 0.46 1.83 -2.62; O 2.85 0.15 1.53; O 1.13 3.11 -0.35; O -2.54 -0.36 -2.31; In 2.40 1.86 -1.67"}, "cell's_gap_eV": {"r²SCAN": 1.04, "HSE06": 2.03, "DD-PBE0": 2.72, "HISS": 2.94, "HSE06, relaxed": 2.1}, "calculated_static_permittivity_in_the_correction": 14.6, "charges": [{"charge": "+1", "starting_structures": "28", "hydrogen_is": "H on metal", "hydrogen": [{"nearest_O_Å": 2.738, "its_metals": "Ga at 1.61 Å (3 O), Zn at 2.04 Å (4 O)", "Bader_charge_e": -0.45}], "from_the_chosen_site_Å": 0.45, "film's_change": {"furthest_move": "O by 1.47 Å", "move_over_0.5_Å": "4 O and 1 Ga", "bonds_broken": "4 In–O", "bonds_made": "1 In–O, 1 Ga–O and 1 Zn–O"}, "atoms_within_3.5_Å_xyz": "H 0.00 0.00 0.00; Ga 0.94 -0.97 -0.89; Zn -1.51 -0.49 1.28; O -0.03 -1.17 2.48; O 0.57 -2.69 -0.28; Ga -0.80 0.70 -2.56; O 0.34 -0.82 -2.63; O -2.39 1.14 0.93; O 2.70 -0.30 -1.03; O -2.31 -0.41 -1.92; O 0.69 1.82 -2.32; Ga 1.46 -0.03 2.74; O 2.45 -1.18 1.68; O 0.85 1.66 2.69; O 1.27 3.11 -0.07; O -2.61 -2.09 0.70; In 2.61 1.88 -1.30", "H's_wavenumbers_cm⁻¹": [1688, 753, 655], "formation_energy_eV": {"r²SCAN": 2.44, "HSE06": 2.32, "DD-PBE0": 2.63, "HISS": 2.82, "HSE06, relaxed": 2.36}, "of_which_the_images'_correction_in_r²SCAN_eV": 0.07, "to_add_for_a_free_energy_eV": {"for its O, against 0.2 bar of O₂": {"100 °C": -0.4}, "for its H, against 0.05 bar of H₂": {"100 °C": 0.31}, "note": "Those two gases can't be in equilibrium together. In H₂, water sets a far lower potential for O, which wasn't calculated."}}, {"charge": "0", "starting_structures": "10, of which 9 gave electrons to the conduction band", "hydrogen_is": "H on metal", "hydrogen": [{"nearest_O_Å": 2.641, "its_metals": "Ga at 1.57 Å (3 O)", "Bader_charge_e": -0.41}], "trapped_electrons": {"of_the_highest_filled_level": "Ga with 3 O has 21% (and gains 0.37 e), In with 5 O has 11% (and gains 0.24 e)", "closest_of_those_metals": "Ga–In at 3.08 Å, against 3.45 in the perfect film"}, "from_the_chosen_site_Å": 0.53, "film's_change": {"furthest_move": "O by 3.47 Å", "move_over_0.5_Å": "5 O and 1 Ga", "bonds_broken": "5 In–O, 1 Ga–O and 1 Zn–O", "bonds_made": "4 In–O, 1 Ga–O and 1 Zn–O"}, "trapped_electrons'_Kohn–Sham_level_eV": {"r²SCAN": 0.12, "HSE06": -0.24, "DD-PBE0": -0.86, "HISS": -0.71, "HSE06, relaxed": -0.45}, "formation_energy_eV": {"r²SCAN": 5.47, "HSE06": 5.52, "DD-PBE0": 5.53, "HISS": 6.06, "HSE06, relaxed": 5.51}}, {"charge": "−1", "starting_structures": "114, of which 82 gave electrons to the conduction band and 2 went to another place or bonding", "hydrogen_is": "H on metal", "hydrogen": [{"nearest_O_Å": 2.714, "its_metals": "Ga at 1.65 Å (3 O), Zn at 1.78 Å (3 O)", "Bader_charge_e": -0.47}], "trapped_electrons": {"of_the_highest_filled_level": "Ga with 3 O has 18% (and gains 0.62 e), In with 4 O has 15% (and gains 0.46 e)", "closest_of_those_metals": "Ga–In at 2.74 Å, against 3.38 in the perfect film"}, "from_the_chosen_site_Å": 0.47, "film's_change": {"furthest_move": "O by 2.01 Å", "move_over_0.5_Å": "3 O, 1 Ga and 1 In", "bonds_broken": "3 In–O", "bonds_made": "3 In–O"}, "atoms_within_3.5_Å_xyz": "H 0.00 0.00 0.00; Ga 1.01 -0.82 -1.02; Zn -1.46 -0.18 1.01; O 0.88 -2.54 -0.35; O -2.22 1.53 0.67; O 0.34 -0.62 -2.70; O 2.70 -0.03 -1.03; Ga -0.74 0.96 -2.72; O -2.25 -0.12 -2.11; Ga 1.54 0.16 2.70; O -2.51 -1.82 0.47; O 0.77 2.04 -2.41; O 0.95 1.89 2.75", "H's_wavenumbers_cm⁻¹": [1637, 786, 625], "trapped_electrons'_Kohn–Sham_level_eV": {"r²SCAN": 0.07, "HSE06": -0.39, "DD-PBE0": -1.03, "HISS": -0.84}, "formation_energy_eV": {"r²SCAN": 5.73, "HSE06": 5.39, "DD-PBE0": 5.11, "HISS": 5.34}, "of_which_the_images'_correction_in_r²SCAN_eV": 0.06, "to_add_for_a_free_energy_eV": {"for its O, against 0.2 bar of O₂": {"100 °C": -0.4}, "for its H, against 0.05 bar of H₂": {"100 °C": 0.3}, "note": "Those two gases can't be in equilibrium together. In H₂, water sets a far lower potential for O, which wasn't calculated."}}], "level_(+1/−1)_from_the_conduction_edge_eV": {"r²SCAN": 1.64, "HSE06": 1.53, "DD-PBE0": 1.24, "HISS": 1.26}, "stable_charge_at_the_conduction_edge,_before_any_hop": {"r²SCAN": "+1", "HSE06": "+1", "DD-PBE0": "+1", "HISS": "+1"}, "those_methods_agree_on_it": true, "formation_energy_of_this_site's_vacancy_with_no_H,_before_any_settling_elsewhere,_by_charge_eV": {"+2": {"r²SCAN": 1.83, "HSE06": 2.01, "DD-PBE0": 2.62, "HISS": 3.1, "HSE06, relaxed": 2.07}, "0": {"r²SCAN": 3.93, "HSE06": 3.91, "DD-PBE0": 3.94, "HISS": 4.58, "HSE06, relaxed": 3.88}}, "energy_of_filling_it_from_H₂,_for_each_H,_with_electrons_at_the_conduction_edge_eV": {"from charge 0 to +1": {"r²SCAN": -1.49, "HSE06": -1.59, "DD-PBE0": -1.32, "HISS": -1.76, "HSE06, relaxed": -1.51}, "from charge +2 to +1": {"r²SCAN": 0.61, "HSE06": 0.31, "DD-PBE0": 0.01, "HISS": -0.29, "HSE06, relaxed": 0.3}}, "notes": ["At charge +1, the film doesn't go back once the defect is undone, but in r²SCAN stays 0.13 eV over where it began.", "At charge 0, in r²SCAN, HSE06 and relaxed HSE06, the highest filled level lies over the conduction edge or within 0.6 eV of it, so in a larger cell the band may take its electrons.", "At charge −1, in r²SCAN, the highest filled level lies over the conduction edge or within 0.3 eV of it, so in a larger cell the band may take its electrons.", "At charge −1, relaxing in HSE06 led to another structure, with a move of 0.9 Å, so that has no value."], "note_on_the_runs": "A run of rough relaxations has up to four, with the time of all and the steps of the longest.", "run_times": ["rough r²SCAN relaxations of a search, in our DFT code, 18 runs (177 atoms): 35 to 538 s each on 8 vCPUs (AMD EPYC).", "relaxations with a learned potential, and not DFT, 2 runs (177 atoms): 8 to 10 s each on one shared H100.", "rough r²SCAN relaxations of a search, in our DFT code, 69 runs (177 atoms): 95 to 4,174 s each on 4 vCPUs (AMD EPYC, AMD EPYC 9755, Intel Xeon).", "r²SCAN relaxation and single point, in our DFT code, 6 runs (177 atoms): 271 to 591 s each on 8 vCPUs (AMD EPYC 9755, Intel Xeon).", "single points in HSE06, DD-PBE0, HISS, with the search for lower states, in our DFT code, 4 runs (177 atoms): 41 to 169 s each on one H100.", "HSE06 relaxation and single point, in our DFT code, 4 runs (177 atoms): 24 to 72 s each on one H100.", "r²SCAN force constants by finite differences, in our DFT code, 3 runs (177 atoms): 211 to 448 s each on 8 vCPUs (AMD EPYC, AMD EPYC 9755).", "the molecule O₂ in each method, in our DFT code (2 atoms): 82 s on one H200.", "the molecule H₂ in each method, in our DFT code (2 atoms): 65 s on one H200.", "r²SCAN relaxation and single point, in our DFT code (177 atoms): 12 s on one H200.", "single points in HSE06, DD-PBE0, HISS, with the search for lower states, in our DFT code (177 atoms): 38 s on one H200.", "HSE06 relaxation and single point, in our DFT code (177 atoms): 21 s on one H200.", "single points in r²SCAN, HSE06, DD-PBE0, HISS, with the search for lower states, in our DFT code (177 atoms): 131 s on one H200.", "single points in HSE06, with the search for lower states, in our DFT code (177 atoms): 39 s on one H200."]}